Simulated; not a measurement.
{"formula": "Gd2CuO4", "space_group": "I4/mmm", "property": "a calculation that gave no result", "of": "the electronic and static permittivities, Born charges and optical vibrations at Γ", "method": {"name": "the dielectric response, starting from the crystal as relaxed in B3LYP", "program": "our DFT code", "in_general": "Perturbation theory gives the electronic permittivity and, except in most magnets, the Born charges. Where it can't take the ground state's functional, another stands in. Harmonic vibrations give the ions' part. Against measurements, r²SCAN's electronic permittivity was typically 5% off (HSE06's 2%), at worst 31% high or 66% low, and the top frequency 3%. Across 120 crystals, r²SCAN's static permittivity was typically 4% off below 20, and 21% above. Our DFT code gives the electrons' response and force constants. A repeat uses VASP. Our own scripts take slopes where runs give only forces or Berry phases, impose symmetry and sum rules, find the modes, and apply Gonze and Lee's formulas."}, "notes": ["Its times may leave out other runs that it had begun."], "structure": {"cell": {"a": 3.923, "c": 12.015}, "sites": [["Gd", "4e", 0, 0, 0.3492], ["Cu", "2a", 0, 0, 0], ["O", "4c", 0, 0.5, 0], ["O", "4d", 0, 0.5, 0.25]], "relaxed_in": "B3LYP", "starting_structure": "a calculated one from the Materials Project"}, "notes_on_the_results": {"notes": ["The electrons did not reach self-consistency."]}, "run_times": {"this_calculation": ["Our DFT code, B3LYP single point, with its SCF unconverged, 2 runs (14 atoms, 48 k-points, spin-polarised): 61 s to 1.9 min each on 16 vCPUs (AMD EPYC)."]}}